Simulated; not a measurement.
{"material": "amorphous SiO₂/largely crystalline HfO₂ with an oxide layer of 75% Mo and 25% Te", "family": "dipole layers between amorphous silica and largely crystalline hafnia", "design": {"dopant": "Te", "codopant": "Mo", "share": 75}, "added_cations_1e14_per_cm2": {"Mo": 5.44, "Te": 1.81}, "method": "Learned potentials made this structure. NEP89 quenched the two films, and PET-MAD relaxed them, and then, with every mass set to 25 u, melted the middle of the stack at 5000 K, held it at 3200 K for 4.5 ps, cooled it to 1400 K in 9 ps and then to 100 K, and relaxed it. r²SCAN at 500 eV (PAW, Γ point, dipole correction) then relaxed it for up to 12 steps, towards 0.12 eV/Å. Atoms tagged 0 stayed where the potentials put them, and those tagged 2 moved as one body. The undoped stacks' and crystalline oxides' values were calculated beforehand in the DFT code, with the same PAW files. A threshold shift is the vacuum step of a blank, which is the same stack with a layer of HfO₂, less this stack's.", "check_against_measurements": "This method missed its check: for six elements, differences between mean shifts were 0.32 V off, where 0.25 was allowed and predicting no change gives 0.44. That supports a large change's direction, and not its size. The other quantities are unchecked. No measured shift was compared for Mo. No measured shift was compared for Te.", "limits": "There is no silicon channel, gate metal or fixed charge, and the layer was put at the interface by hand. The potentials have no explicit long-range electrostatics. PET-MAD's energies favour large dipoles more than r²SCAN's do, so it probably exaggerates differences between layers. The slab's free faces can set its gap. The melt's height is fixed by an assumed volume for each oxide, which the added thickness mostly repeats.", "note": "This is one small glass. Its step scatters from glass to glass by 0.6 to 1.2 V, depending on the layer, so only the mean of many is a prediction. A state's shares are as the DFT code divides it among the atoms, and another division would give other shares.", "zero_of_the_shifts": "The blank only adds HfO₂ to HfO₂, which should shift nothing, yet its vacuum step lies 0.26 ± 0.05 V from that of the stack with no layer, for an unknown cause. So the zero of these shifts is unsure by about that much, and those from the blank were mostly more negative than the measured ones.", "threshold_shift_of_all_cells_V": {"mean": -0.479, "standard_error": 0.072, "cells": 123, "mean_from_the_stack_with_no_layer": -0.195}, "r2SCAN": {"vacuum_step_hafnia_less_silica_eV": 0.219, "slab_gap_eV": 2.285, "highest_filled_state_shares": {"O": 0.95, "Si": 0.0, "Hf": 0.05, "Mo": 0.0, "Te": 0.0}, "lowest_empty_state_shares": {"O": 0.4, "Si": 0.02, "Hf": 0.0, "Mo": 0.57, "Te": 0.01}, "threshold_shift_V": -2.125, "largest_force_left_eV_per_angstrom": 0.105, "dopants": {"Mo": {"effective_coordination_number": 3.8, "oxygen_bond_angstrom": 1.773, "share_of_its_oxygens_on_Si": 0.19, "share_of_its_oxygens_on_Hf": 0.42}, "Te": {"effective_coordination_number": 3.36, "oxygen_bond_angstrom": 1.924, "share_of_its_oxygens_on_Si": 0.14, "share_of_its_oxygens_on_Hf": 0.57}}, "Si_O_Si_bridges": 43, "oxygens_on_one_Si": 10, "O_O_bonds": 0}, "structure_from_the_learned_potentials": {"cell_angstrom": [10.5, 10.5, 31.0], "elements": "O O O O O Si O Si O O O O Si O Si O Si O Si O O O O Si O Si Si Si O Si O O O Si O Si Si O Si Si O O Si O O Si O Si O O O O O O O Si Si O O O O Si O O O O O O Si O O Si O Hf O O O O Hf Hf O O Hf O O Hf O O Hf O Hf O O O O O Hf O Hf O O O O O O O Hf O O O Hf Hf Hf O O Hf O Hf Hf O O O Hf Hf Hf O O O O O O Hf Hf Hf O O Hf O O O O O O Hf O O Mo Te O Mo O Mo O O O O O O Mo O Mo O O Te O O O O O Mo O O O O", "tags": "000101110101011001100000000101101110000000101101110011000101111110111101122221211211221121212222121122221221211221121212221111222112111211111212111111111111111111111111111111", "positions_angstrom": [[1.98, 3.914, 8.094], [7.871, 2.614, 8.212], [5.545, 5.747, 6.716], [5.559, 8.51, 10.71], [4.013, 0.08, 6.136], [2.615, 0.653, 12.444], [3.449, 3.172, 10.646], [0.637, 5.55, 11.736], [9.98, 6.447, 5.334], [7.921, 3.383, 12.929], [4.756, 4.007, 8.483], [6.625, 0.452, 11.982], [0.583, 4.335, 8.823], [7.228, 10.016, 9.564], [4.115, 7.878, 11.059], [0.914, 9.46, 9.073], [7.845, 2.907, 6.597], [2.567, 2.214, 12.899], [2.338, 10.074, 9.57], [8.814, 4.104, 6.076], [8.344, 1.584, 5.761], [6.611, 7.559, 8.393], [1.002, 4.284, 5.68], [5.262, 9.753, 6.752], [1.362, 9.98, 6.56], [8.335, 0.04, 6.284], [10.143, 5.045, 6.174], [5.57, 6.436, 20.756], [5.351, 8.254, 6.128], [5.392, 5.175, 11.741], [2.253, 0.513, 10.873], [2.798, 0.661, 8.387], [9.64, 5.321, 12.362], [6.922, 0.841, 10.449], [4.131, 0.189, 12.709], [9.176, 7.733, 5.972], [5.084, 4.227, 6.914], [10.095, 8.07, 7.269], [2.203, 3.553, 6.506], [0.196, 9.522, 7.625], [6.27, 3.27, 6.346], [4.989, 9.603, 8.339], [5.647, 0.217, 13.23], [9.394, 0.018, 7.539], [8.317, 1.657, 10.5], [4.877, 3.127, 9.838], [2.123, 1.965, 6.201], [3.034, 3.6, 12.183], [10.45, 7.131, 20.275], [5.874, 4.022, 10.731], [6.756, 10.362, 6.623], [8.835, 9.25, 5.355], [5.866, 1.51, 14.212], [3.577, 8.052, 12.589], [10.26, 2.956, 8.996], [2.582, 0.539, 6.788], [6.294, 7.138, 6.846], [3.088, 8.668, 10.069], [7.734, 7.048, 6.165], [4.364, 4.398, 12.778], [8.45, 4.225, 10.401], [8.206, 4.673, 11.946], [6.896, 5.658, 12.221], [1.782, 4.606, 12.384], [4.445, 6.275, 10.981], [10.331, 5.324, 7.777], [5.622, 1.668, 9.825], [0.729, 5.197, 10.168], [8.736, 2.872, 9.54], [7.852, 10.239, 15.285], [3.7, 4.014, 6.098], [6.136, 8.874, 9.246], [8.848, 10.108, 21.646], [1.786, 7.375, 24.138], [5.283, 0.692, 25.666], [0.035, 1.005, 23.84], [5.282, 3.499, 25.604], [6.692, 7.461, 20.048], [8.786, 2.125, 24.133], [2.294, 6.379, 20.537], [0.061, 3.404, 17.323], [1.783, 0.692, 25.661], [3.662, 9.232, 21.508], [0.268, 0.66, 15.594], [5.287, 8.752, 25.612], [5.286, 7.376, 24.143], [0.13, 2.258, 19.829], [0.165, 6.122, 16.692], [3.536, 10.041, 25.238], [1.855, 7.978, 21.909], [0.037, 10.043, 25.236], [3.447, 8.211, 19.778], [3.535, 1.006, 23.846], [8.786, 5.94, 25.663], [5.281, 5.938, 25.666], [7.039, 8.784, 23.661], [0.119, 7.91, 18.301], [0.035, 6.258, 23.844], [3.487, 2.268, 21.194], [9.456, 4.622, 19.332], [1.784, 5.939, 25.659], [3.535, 6.259, 23.843], [1.782, 3.499, 25.599], [7.035, 6.26, 23.851], [8.542, 2.217, 15.476], [3.529, 3.529, 23.649], [0.033, 4.788, 25.228], [5.36, 2.508, 22.026], [0.035, 8.779, 23.658], [8.885, 4.722, 21.705], [8.535, 6.194, 20.355], [3.531, 4.789, 25.23], [5.284, 2.125, 24.137], [8.897, 2.205, 21.936], [2.919, 0.412, 20.97], [7.037, 10.042, 25.242], [1.675, 2.364, 22.111], [1.784, 2.124, 24.13], [3.838, 8.578, 17.747], [1.788, 8.75, 25.607], [8.784, 3.501, 25.602], [0.03, 3.53, 23.645], [10.371, 8.726, 21.494], [2.301, 5.878, 16.908], [9.058, 0.946, 20.052], [5.272, 7.462, 22.014], [7.033, 3.533, 23.651], [7.035, 1.01, 23.852], [8.787, 8.751, 25.615], [5.331, 6.816, 14.621], [6.619, 5.178, 20.811], [7.033, 4.79, 25.235], [7.194, 3.35, 21.532], [0.136, 3.58, 21.472], [8.659, 7.591, 21.949], [8.79, 0.693, 25.663], [7.045, 9.096, 21.405], [1.363, 5.11, 21.636], [4.763, 2.206, 19.5], [9.971, 8.383, 14.126], [7.4, 2.23, 19.866], [3.544, 8.783, 23.656], [5.423, 10.104, 21.677], [8.786, 7.378, 24.143], [1.576, 6.105, 18.754], [9.582, 9.049, 16.946], [1.547, 2.837, 18.307], [6.977, 8.505, 15.367], [6.583, 4.104, 15.332], [5.949, 1.034, 18.861], [9.161, 1.043, 17.939], [9.344, 0.231, 16.383], [1.874, 8.29, 17.412], [2.534, 6.428, 14.84], [10.386, 9.587, 19.637], [2.44, 3.392, 19.809], [4.743, 10.228, 18.609], [0.959, 7.127, 12.0], [3.803, 7.585, 14.382], [9.707, 9.414, 11.656], [7.209, 2.768, 14.542], [2.005, 1.279, 17.886], [4.185, 5.744, 20.378], [9.309, 4.96, 17.448], [4.048, 6.689, 17.29], [7.272, 10.255, 19.641], [5.868, 9.259, 13.922], [2.576, 3.938, 17.189], [3.595, 8.916, 15.476], [0.33, 8.764, 12.725], [5.897, 8.796, 16.804], [6.376, 1.544, 17.303], [1.59, 10.112, 13.174], [8.785, 6.77, 18.308]]}, "structure_after_r2SCAN": {"cell_angstrom": [10.5, 10.5, 31.0], "elements": "O O O O O Si O Si O O O O Si O Si O Si O Si O O O O Si O Si Si Si O Si O O O Si O Si Si O Si Si O O Si O O Si O Si O O O O O O O Si Si O O O O Si O O O O O O Si O O Si O Hf O O O O Hf Hf O O Hf O O Hf O O Hf O Hf O O O O O Hf O Hf O O O O O O O Hf O O O Hf Hf Hf O O Hf O Hf Hf O O O Hf Hf Hf O O O O O O Hf Hf Hf O O Hf O O O O O O Hf O O Mo Te O Mo O Mo O O O O O O Mo O Mo O O Te O O O O O Mo O O O O", "tags": "000101110101011001100000000101101110000000101101110011000101111110111101122221211211221121212222121122221221211221121212221111222112111211111212111111111111111111111111111111", "positions_angstrom": [[1.98, 3.914, 8.094], [7.871, 2.614, 8.212], [5.545, 5.747, 6.716], [5.581, 8.533, 10.711], [4.013, 0.08, 6.136], [2.656, 0.707, 12.461], [3.465, 3.205, 10.665], [0.668, 5.601, 11.721], [9.98, 6.447, 5.334], [7.967, 3.453, 12.949], [4.756, 4.007, 8.483], [6.672, 0.495, 11.975], [0.583, 4.335, 8.823], [7.232, 10.037, 9.544], [4.134, 7.927, 11.096], [0.914, 9.46, 9.073], [7.845, 2.907, 6.597], [2.541, 2.266, 12.899], [2.337, 10.083, 9.586], [8.814, 4.104, 6.076], [8.344, 1.584, 5.761], [6.611, 7.559, 8.393], [1.002, 4.284, 5.68], [5.262, 9.753, 6.752], [1.362, 9.98, 6.56], [8.335, 0.04, 6.284], [10.143, 5.045, 6.174], [5.845, 6.714, 20.79], [5.351, 8.254, 6.128], [5.405, 5.217, 11.756], [2.265, 0.522, 10.892], [2.798, 0.661, 8.387], [9.662, 5.395, 12.326], [6.944, 0.863, 10.442], [4.197, 0.326, 12.712], [9.176, 7.733, 5.972], [5.084, 4.227, 6.914], [10.095, 8.07, 7.269], [2.203, 3.553, 6.506], [0.196, 9.522, 7.625], [6.27, 3.27, 6.346], [4.989, 9.603, 8.339], [5.712, 0.342, 13.247], [9.394, 0.018, 7.539], [8.347, 1.662, 10.487], [4.888, 3.157, 9.857], [2.123, 1.965, 6.201], [3.05, 3.645, 12.202], [10.736, 7.416, 20.328], [5.877, 4.08, 10.72], [6.756, 10.362, 6.623], [8.835, 9.25, 5.355], [5.959, 1.634, 14.212], [3.668, 8.181, 12.624], [10.26, 2.956, 8.996], [2.582, 0.539, 6.788], [6.294, 7.138, 6.846], [3.1, 8.69, 10.088], [7.734, 7.048, 6.165], [4.398, 4.411, 12.791], [8.454, 4.244, 10.398], [8.229, 4.723, 11.943], [6.917, 5.706, 12.201], [1.811, 4.672, 12.386], [4.437, 6.319, 11.027], [10.331, 5.324, 7.777], [5.645, 1.704, 9.834], [0.75, 5.2, 10.159], [8.738, 2.89, 9.542], [8.034, 10.409, 15.293], [3.7, 4.014, 6.098], [6.145, 8.883, 9.246], [9.121, 10.398, 21.68], [2.078, 7.68, 24.172], [5.575, 0.997, 25.7], [0.327, 1.31, 23.874], [5.574, 3.804, 25.638], [6.97, 7.732, 20.074], [9.078, 2.43, 24.167], [2.552, 6.662, 20.576], [0.241, 3.659, 17.332], [2.075, 0.997, 25.695], [3.946, 9.517, 21.554], [0.401, 0.958, 15.533], [5.579, 9.057, 25.646], [5.578, 7.681, 24.177], [0.358, 2.541, 19.842], [0.419, 6.36, 16.702], [3.828, 10.346, 25.272], [2.139, 8.259, 21.944], [0.329, 10.348, 25.27], [3.717, 8.478, 19.816], [3.827, 1.311, 23.88], [9.078, 6.244, 25.697], [5.573, 6.243, 25.7], [7.331, 9.089, 23.695], [0.376, 8.191, 18.347], [0.327, 6.563, 23.878], [3.763, 2.554, 21.22], [9.668, 4.894, 19.317], [2.076, 6.244, 25.693], [3.827, 6.564, 23.877], [2.074, 3.804, 25.633], [7.327, 6.565, 23.885], [8.649, 2.431, 15.526], [3.821, 3.834, 23.683], [0.325, 5.093, 25.262], [5.643, 2.798, 22.043], [0.327, 9.084, 23.692], [9.179, 5.011, 21.717], [8.814, 6.475, 20.39], [3.823, 5.094, 25.264], [5.576, 2.429, 24.171], [9.174, 2.492, 21.959], [3.209, 0.691, 21.009], [7.329, 10.347, 25.276], [1.955, 2.638, 22.13], [2.076, 2.429, 24.164], [4.074, 8.813, 17.8], [2.08, 9.055, 25.641], [9.076, 3.805, 25.636], [0.322, 3.835, 23.679], [10.649, 9.017, 21.534], [2.527, 6.1, 16.959], [9.297, 1.224, 20.091], [5.562, 7.756, 22.039], [7.325, 3.838, 23.685], [7.327, 1.315, 23.886], [9.079, 9.056, 25.649], [5.492, 6.99, 14.629], [6.892, 5.46, 20.875], [7.325, 5.094, 25.269], [7.47, 3.634, 21.571], [0.422, 3.85, 21.522], [8.939, 7.887, 21.978], [9.082, 0.998, 25.697], [7.321, 9.371, 21.452], [1.651, 5.374, 21.662], [5.008, 2.45, 19.516], [10.062, 8.389, 14.15], [7.648, 2.496, 19.89], [3.836, 9.087, 23.69], [5.707, 10.384, 21.711], [9.078, 7.683, 24.177], [1.816, 6.373, 18.796], [9.873, 9.304, 16.92], [1.724, 3.061, 18.334], [7.164, 8.695, 15.378], [6.616, 4.249, 15.339], [6.205, 1.294, 18.882], [9.406, 1.262, 17.949], [9.533, 0.47, 16.384], [2.125, 8.554, 17.444], [2.685, 6.659, 14.878], [10.642, 9.858, 19.657], [2.676, 3.611, 19.801], [5.031, 10.466, 18.618], [1.008, 7.178, 11.959], [3.974, 7.794, 14.447], [9.792, 9.48, 11.725], [7.281, 2.902, 14.603], [2.164, 1.506, 17.888], [4.452, 6.024, 20.424], [9.544, 5.236, 17.448], [4.275, 6.93, 17.3], [7.53, 10.526, 19.668], [5.991, 9.413, 13.96], [2.756, 4.166, 17.202], [3.81, 9.159, 15.503], [0.423, 8.798, 12.762], [6.119, 8.997, 16.818], [6.616, 1.791, 17.308], [1.676, 10.145, 13.221], [9.076, 7.064, 18.343]]}, "run_times": ["melt and quench of 2 cells with the learned potential PET-MAD, 64 runs (174 atoms): 2,649 to 7,517 s each on 4 vCPUs (AMD EPYC, Intel Xeon).", "r²SCAN relaxation, 128 runs (174 atoms): 119 to 996 s each on 16 vCPUs (AMD EPYC, Intel Xeon).", "HSE06 single point, 4 runs (174 atoms): 611 to 1,104 s each on 16 vCPUs (AMD EPYC, Intel Xeon)."]}